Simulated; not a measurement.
{"formula": "Sr2SmSbO6", "space_group": "P2_1/c", "property": "surface energy and band edges", "of": {"face": "(1 0 -1)", "termination": "O, with O at 0.23 Å and O at 0.84 Å beneath it as cut"}, "method": {"name": "r²SCAN on a slab, with HSE06 for the band edges that are marked so", "program": "our DFT code", "known_error": "In our tests on ten faces, ionisation energies were on average 0.4 eV off in HSE06 and 0.8 in r²SCAN, and up to 1.1 and 1.7 too low (MgO), and seven faces' affinities 0.3 and 0.4 eV off on average, and up to 0.9 and 1.2; the surface energy is untested."}, "notes": ["The band edges are the crystal's own, and leave out the face's states in the gap.", "The cut breaks 12.1 Sr–O (2.53 to 2.81 Å), 4.0 Sb–O (1.99 Å) and 4.0 Sm–O (2.31 Å) bonds per nm², for the two new faces together.", "The band edges leave out the 4f levels of Sm, which may really lie in the gap and set the ionisation energy or the affinity.", "The slab is bare and stoichiometric. A learned potential (PET-OMat) chose its cut and starting positions, from which r²SCAN relaxed it, with its middle held. A reconstruction may have been missed.", "The values leave out spin–orbit coupling.", "The remaining notes are on the crystal's structure and ground state.", "Sm is calculated as trivalent, with its 4f electrons held in the core, so their moment and levels are left out. Its PAW file is pslibrary's, regenerated with an added f projector that was set by agreement with VASP.", "Sm's empty 4f level may really lie below the conduction band, and narrow the gap.", "The gap in r²SCAN is usually too narrow, unless a real 4f level lies inside it.", "The ground state's values with spin–orbit coupling are our DFT code's without it, plus the changes that VASP finds in r²SCAN, since our DFT code can't add it with our PAW files that hold 4f electrons in the core."], "caution": "The crystal's structure or ground state is in some doubt; see the notes after the results.", "structure": {"cell": {"a": 5.859, "b": 5.948, "c": 10.159, "beta": 124.89}, "sites": [["Sr", "4e", 0.2602, 0.0388, 0.7503], ["Sm", "2a", 0, 0, 0], ["Sb", "2d", 0.5, 0, 0.5], ["O", "4e", 0.1845, 0.0268, 0.2691], ["O", "4e", 0.2714, 0.6933, 0.0429], ["O", "4e", 0.3582, 0.2276, 0.0473]], "relaxed_in": "r²SCAN", "starting_structure": "a calculated one from the Materials Project", "slab": {"atoms": 60, "thickness_A": 17.6, "surface_cell": {"a": 5.95, "b": 8.33, "gamma": 90.0}}}, "values": {"surface_energy_J_per_m2": 1.26, "ionisation_energy_eV": 6.08, "electron_affinity_eV": 1.44, "ionisation_energy_hse06_eV": 6.83, "electron_affinity_hse06_eV": 1.2, "gap_at_face_eV": 2.98, "filled_surface_states_above_valence_top_eV": 0.46, "empty_surface_states_below_conduction_bottom_eV": 1.21, "tensile_surface_stress_averaged_over_directions_N_per_m": 1.5, "outer_atoms_move_out_from_slab_middle_A": {"O": -0.37}}, "ground_state": {"method": "r²SCAN", "program": "our DFT code", "energy_above_hull_meV_per_atom": 0, "magnetic_order_without_4f_moments": "none"}, "notes_on_the_results": {"notes": ["The remaining notes are on the crystal's structure and ground state.", "Learned potentials relaxed some other structures of this formula and put them higher, and DFT didn't calculate them, so one may still be lower."]}, "run_times": {"this_property": ["The learned potential PET-OMat, first guess at the structure, which DFT may not use (20 atoms): 9 s on 4 vCPUs (AMD EPYC).", "The learned potential PET-OMat, screening and relaxations of candidate slabs, 3 runs (at most 128 atoms): from 81 s (1 face) to 10 min (14 faces) on 16 vCPUs (AMD EPYC), summing to 13 min.", "Our DFT code, r²SCAN single point, 8 runs (cell with vacuum): from 17 s (40 atoms, 9 k-points) to 39 s (60 atoms, 16 k-points) on 16 vCPUs (AMD EPYC), summing to 3.9 min.", "Our DFT code, r²SCAN single point, 5 runs: from 13 s (20 atoms, 60 k-points) to 41 s (40 atoms, 6 k-points, cell with vacuum) on 4 vCPUs (AMD EPYC), summing to 2.0 min.", "Our DFT code, r²SCAN relaxation in a fixed cell, 6 runs (cell with vacuum): from 22 s (40 atoms, 6 k-points, 5 steps) to 38 s (60 atoms, 6 k-points, 8 steps) on 16 vCPUs (AMD EPYC), summing to 3.0 min.", "Our DFT code, r²SCAN single point with band energies, 3 runs (60 atoms, cell with vacuum): from 74 s (12 k-points, bands at 29 k-points) to 96 s (16 k-points, bands at 38 k-points) on 16 vCPUs (AMD EPYC), summing to 4.1 min.", "Our DFT code, r²SCAN single point with band energies, 2 runs (20 atoms, 24 k-points, bands at 1 k-point): 10 to 15 s each on 4 vCPUs (AMD EPYC).", "Our DFT code, HSE06 single point with band energies (20 atoms, 24 k-points, bands at 3 k-points): 88 s on 16 vCPUs (AMD EPYC).", "Our DFT code, HSE06 single point, 3 runs (40 atoms, cell with vacuum): from 9.7 min (9 k-points) to 14 min (6 k-points) on 16 vCPUs (AMD EPYC), summing to 36 min.", "Together these used 17 vCPU-hours.", "These runs were for 3 cuts of its faces together."]}}